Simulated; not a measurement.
{"formula": "RbV5Te8", "space_group": "C2/m", "property": "orbital make-up of the electronic states", "method": {"name": "r²SCAN+rVV10, with Löwdin's projections of the states", "program": "our DFT code", "known_error": "In our tests on 61 crystals, our DFT code and VASP agreed within 0.05 eV on a centre and 1 point on a share nine times in ten, but another choice of orbitals often changes a share by 10 to 60% of itself, and typically moves a centre by 0.1 eV, or by 0.3 for an early metal's d and 0.7 for a metal's p."}, "notes": ["Our DFT code projects the states on free atoms' orbitals, made orthogonal by Löwdin's method, and our own script averages over energy, so counts and shares are approximate.", "A shell's centre is the mean energy of the middle 80% of its filled states, over all its element's atoms, and its marks are the means around their 10% and 90% points. Its count includes its share of the bonds, so a formally empty shell has one too.", "Energies are from the Fermi level, and states are counted down to −17 eV. A shell may have gaps between its marks, so its centre is a mean and needn't be a level. Weight in a distant band can pull a mark far out, and the centre too.", "Densities of states are of both spins, and are converged to about 5%, except beside narrow peaks and in dips. Those at the Fermi level are averaged over about 0.1 eV, so beside a steep edge they take in its tail.", "The empty d shell of Rb isn't projected on, though those of Ca, Sr and Ba are. So the other atoms' figures take in part of that weight, and can read up to about a fifth higher than they would beside one of those three.", "The rest of the states lies in shells that aren't named, such as most elements' outer s, or in no orbital, as between the atoms. Most metals' empty p shells aren't projected on, so their neighbours' counts and shares take in part of that weight.", "These states are calculated without spin–orbit coupling, which would split Rb 4p and Te 5p.", "The remaining notes are on the crystal's structure and ground state.", "r²SCAN+rVV10 can give a metal moments that are too large, or that the real one lacks, and can choose the wrong order.", "r²SCAN's large moments on V made several metals' volumes over 5% too large in our tests."], "values": {"filled_shells": {"Rb 4p": {"electrons_per_atom": 6.0, "centre_eV": -12.01, "lower_mark_eV": -12.3, "upper_mark_eV": -11.6}, "V 3d": {"electrons_per_atom": 3.8, "centre_eV": -1.68, "lower_mark_eV": -4.0, "upper_mark_eV": -0.5}, "Te 5s": {"electrons_per_atom": 1.8, "centre_eV": -11.29, "lower_mark_eV": -12.2, "upper_mark_eV": -9.1}, "Te 5p": {"electrons_per_atom": 4.5, "centre_eV": -2.94, "lower_mark_eV": -4.8, "upper_mark_eV": -1.2}}, "states_at_the_fermi_level_per_eV_per_atom": 0.36, "mean_states_per_eV_per_atom_in_ranges_from_the_fermi_level": {"−1.5 to 0 eV": 0.71, "−0.3 to 0 eV": 0.31, "0 to 0.3 eV": 0.65, "0 to 1.5 eV": 0.46}, "shares_at_the_fermi_level_percent": {"V 3d": 73, "Te 5p": 23, "Te 5s": 1, "the rest": 3}, "states_at_the_fermi_level_per_eV_per_atom_of_its_element": {"V 3d": 0.75, "Te 5s": 0.005, "Te 5p": 0.15}}, "structure": {"cell": {"a": 20.05, "b": 3.94, "c": 9.732, "beta": 103.79}, "sites": [["Rb", "2a", 0, 0, 0], ["V", "2d", 0, 0.5, 0.5], ["V", "4i", 0.1526, 0, 0.4981], ["V", "4i", 0.2049, 0, 0.8316], ["Te", "4i", 0.0696, 0, 0.6755], ["Te", "4i", 0.2592, 0, 0.3473], ["Te", "4i", 0.334, 0, 0.0054], ["Te", "4i", 0.4113, 0, 0.6763]], "relaxed_in": "r²SCAN+rVV10", "starting_structure": "a calculated one, made by putting other elements into a structure from the Materials Project or the Crystallography Open Database and relaxing it with the learned potential PET-OMat"}, "ground_state": {"method": "r²SCAN+rVV10", "program": "our DFT code", "energy_above_hull_meV_per_atom": 0, "magnetic_order": "ferromagnetic"}, "notes_on_the_results": {"notes": ["Within 1.5 eV of the Fermi level the density of states, per eV and atom and averaged over about 0.1 eV, is highest (1.06) at −0.85 eV. Within 1.5 eV of the Fermi level it is lowest (0.26) at +0.85 eV."]}, "run_times": {"this_property": ["Our DFT code, r²SCAN+rVV10 single point with density of states (14 atoms, 324 k-points, 2,023-point k-mesh for the density of states, spin-polarised): 11 min on 16 vCPUs (Intel Xeon)."]}}